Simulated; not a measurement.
{"formula": "MgSiAsP", "space_group": "I2_12_12_1", "property": "point defect", "of": {"defect": "O on As's site"}, "method": {"name": "r²SCAN supercell at one k-point, searched from several starting structures in PBEsol, corrected for its size, and set against HSE06's band edges", "program": "VASP 6.6.1, with our DFT code for the band edges and the permittivity, and pydefect 0.10.1 for the correction"}, "notes": ["Charges from +1 to −1 were calculated, in a supercell of 48 atoms whose images lie 10.6 Å apart. There, at one mean-value k-point, away from Γ, VASP relaxed twelve defect structures with PBEsol, and then, with r²SCAN, the best at each charge that the defect held. A relaxation stops, often at its first step in the second functional, once it is predicted to gain under 4 meV more in the first or 8 meV in the second, and that gain is counted. One that runs out of steps may have up to 50 meV left. The size correction (after Kumagai and Oba) uses a static permittivity of 10.3 to 10.7 by axis.", "O₂ is taken as no richer than at 1000 K and 1 bar, and all else is at 0 K.", "Only the nearest neighbours are listed, so longer bonds may be left out.", "The remaining notes are on the crystal's structure and ground state.", "The gap in r²SCAN is typically 20 to 30% too narrow, by our tests."], "structure": {"cell": {"a": 5.78, "b": 5.853, "c": 10.44}, "sites": [["Mg", "4c", 0, 0.25, 0.1172], ["Si", "4c", 0, 0.25, 0.621], ["As", "4a", 0.2838, 0, 0.25], ["P", "4b", 0.25, 0.5452, 0]], "relaxed_in": "r²SCAN", "starting_structure": "a calculated one, made by putting other elements into a structure from the Materials Project or the Crystallography Open Database and relaxing it with the learned potential PET-OMat"}, "values": {"host_band_gap_eV": 1.89, "stable_charges": [1, 0, -1], "transition_levels": [{"charges": "+1/0", "above_valence_band_eV": 0.99, "below_conduction_band_eV": 0.9}, {"charges": "0/-1", "above_valence_band_eV": 1.3, "below_conduction_band_eV": 0.59}], "formation_energy_with_fermi_level_at_valence_band_top_eV": {"+1": 1.29, "0": 2.28, "-1": 3.58}, "formation_energy_with_fermi_level_in_mid_gap_eV": 2.23, "growth_for_these_energies": {"favours_the_defect": "most", "chemical_potentials_from_elements_at_0_K_eV": {"O": -4.79, "As": -0.25}, "in_equilibrium_with": ["elemental Si", "solid MgSiAs₂ from the Materials Project", "solid Mg₂SiO₄ from the Materials Project"]}, "unpaired_electrons": {"+1": 0, "0": 1, "-1": 0}, "capture_of_a_carrier": {"charge_before": 0, "captures": "hole", "zero_phonon_line_eV": 0.99, "relaxation_energy_eV": 0.47, "mean_phonon_energy_meV": 29, "huang_rhys_factor": 16.0, "classical_barrier_to_nonradiative_capture_eV": 0.14, "emission_peak_if_radiative_eV": 0.52, "emission_width_at_300_K_eV": 0.39}}, "ground_state": {"method": "r²SCAN", "program": "our DFT code", "energy_above_hull_meV_per_atom": 5, "magnetic_order": "none"}, "notes_on_the_results": {"notes": ["Aligned by the mean electrostatic potential, HSE06's valence-band top lies 0.27 eV below r²SCAN's, and its conduction-band bottom 0.06 eV above r²SCAN's, whose gap is 1.56 eV with the supercell's settings. Unless it is said below, a deep level stays put while those edges move, so its depth changes by that edge's shift.", "At a charge of +1, it has 1 Si at 1.68 Å and 2 Mg at 2.06 Å, where As had 2 Si at 2.35 Å and 2 Mg at 2.60 Å (of which 1 Si is now 3.53 Å away), and lies 0.6 Å off the site. At a charge of 0, with one unpaired electron and 51% of the atoms' spin on one Si, it has 1 Si at 1.68 Å and 2 Mg at 2.05 Å, where As had 2 Si at 2.35 Å and 2 Mg at 2.60 Å (of which 1 Si is now 3.25 Å away), and lies 0.7 Å off the site. At a charge of −1, it has 1 Si at 1.66 Å and 2 Mg at 2.04 Å, where As had 2 Si at 2.35 Å and 2 Mg at 2.60 Å (of which 1 Si is now 3.13 Å away), and lies 0.9 Å off the site, and one Mg atom has moved 1.0 Å towards the defect's site.", "These energies put the crystal 5 meV per atom above its competing phases of other formulas, which is within the functional's error, so it is taken as level with them, which narrows the chemical potentials' range or fixes them.", "At a charge of 0 the defect can capture a hole from the valence-band top, which frees 0.99 eV. The atoms then move, by 2.9 amu^½ Å in mass-weighted distance, and give 0.47 eV to phonons, so the emission peaks at 0.52 eV. Of that relaxation, 0.05 eV is the correction for the cell's size, mostly for the ions' polarisation beyond it. The motion and its forces are only those within the cell. By the forces that set off that motion, the phonons' mean energy is 29 meV, and so the Huang–Rhys factor is 16. That makes the band 0.28 eV wide at half its height in the cold, and 0.39 eV at 300 K. The two states' parabolas cross 0.14 eV up, which is the classical barrier to capture without light. Any error in HSE06's gap passes into these energies. Stiff modes rule the phonons' mean energy, so the Huang–Rhys factor is a lower bound. In our tests in GaN, this method's emission peaks were 0.15 to 0.9 eV too low."], "on_the_method": {"known_error": "Twenty donors' levels were 0.15 eV from measured ones on average, but the seven deeper than 0.1 eV were 0.4 off and the worst 1.4; formation energies were 0.5 eV off for Schottky and Frenkel pairs, nearly all in halides, and a like calculation of neutral oxygen vacancies was 0.8 eV off."}}, "run_times": {"this_property": ["Our DFT code, r²SCAN single point (8 atoms, 72 k-points): 10 s on 4 vCPUs (AMD EPYC).", "Our DFT code, HSE06 single point with band energies (8 atoms, 4×4×4 k-mesh, bands at 3 k-points): 42 s on 16 vCPUs (AMD EPYC).", "Our DFT code, r²SCAN single point with band energies (8 atoms, 5×5×5 k-mesh, bands at 4 k-points): 11 s on 4 vCPUs (AMD EPYC).", "Our DFT code, r²SCAN DFPT Γ-point phonons, permittivity and Born charges with their ground state (8 atoms, 96 k-points, further k-points of its own for the field's response): 31 s on 16 vCPUs (AMD EPYC).", "pydefect, finite-size charge corrections, 12 runs: 2 to 3 s each on 4 vCPUs (AMD EPYC), summing to 27 s.", "Its runs, timed or not, include those on the perfect crystal, and any on an element, but not those behind its hull of competing phases."]}}